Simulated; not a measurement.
{"title": "The residual resistivity of PtAl2 (fluorite) with Al on sites of Pt, 5.8 for each 100 of all its sites, which is 17% of its Pt sites", "composition, at.%": {"Al": 72.5, "Pt": 27.5}, "the perfect crystal": "PtAl2 (fluorite), Fm-3m (225)", "series": ["The residual resistivity of PtAl2 (fluorite) with Al on sites of Pt", "The residual resistivity of PtAl2 (fluorite) with defects, about 6 for each 100 of all the crystal's sites", "The residual resistivity of aluminides with Al on sites of the other element, about 6 for each 100 of all the crystal's sites"], "method": "The Kubo–Greenwood formula, summed by our own script on the levels and velocities of plane-wave PAW DFT in VASP 6.6.1, in r²SCAN, PBEsol and LDA, all on structures that PBEsol relaxed at 400 eV on 2×2×2 k-points. Each method has one self-consistent run on each cell, on 8 other inequivalent k-points, at 400 eV, with a Gaussian smearing of 0.1 eV and the PBE PAW datasets Al and Pt. The runs have no spin, and no moments were tried. A periodic cell conducts perfectly by itself, so each one's conductivity, as a mean over directions, was summed with an added scattering rate η of 0.1 to 0.5 eV (a Lorentzian's half width), and fitted to 1/(ρ + aη) + cη. The result is the cells' mean ρ, and the extrapolation is our own. The atoms are at rest, so it leaves out phonons, as well as grain boundaries, surfaces, spin–orbit coupling and localisation beyond the cell.", "structures found by": "Three supercells of different shapes each had 138 Al and 69 Pt sites. In each, 12 random Pt atoms were replaced by Al. Each cell was shaken and relaxed on the learned potential PET-MAD, and PBEsol then relaxed its atoms and its cell. The disorder is frozen in, and wasn't annealed. We didn't calculate whether the crystal would hold so much, or would hold it in this form, so a real film may instead have other defects, clusters or a second phase.", "our tests": "We compared about 680 of our results with about 3 defects for each 100 sites, in PBEsol, with the dilute limit by another method and program, which they needn't match exactly. In hosts with ample carriers, about 530 defects with no spin gave a median of 0.99 times that limit, with four fifths between 0.78 and 1.22 times, and all between 0.3 and 2.5. Another 70 weak scatterers, whose limit is under 5 µΩ·cm, gave 0.8 to 2.3 times, and 34 that were run with spin 0.2 to 1.9. In semimetals and other hosts with few carriers, 46 gave 0.1 to 3.3 times. That leaves out the cases that we call unresolved and ten whose guests lay in another place, and no larger amount was compared. The functionals share these errors, so their spread is no bound on them.", "lab check": "This method narrowly passed its lab check on crystals. r²SCAN (or PBEsol, for three with moments) was off by a factor of 1.32 on average, where our limit for passing is 1.35, against the measured residual resistivities of 21 crystals with 2 to 26% of vacancies or solutes. It gave 0.6 to 1.3 times the measured value, but 3.5 times for one nitride whose perfect crystal is unstable. It put in the right order all ten pairs that differ only in amount, and whose measured values differ by over 20%. None had interstitials or exchanged atoms, and none was of NiAl, TiN, Ru, Mo, Rh or Ir.", "doubts": ["Spin–orbit coupling, which these values lack, raised the resistivity of a lone defect of their sort by 17% in our other runs."], "results": {"r²SCAN": {"the residual resistivity, in µΩ·cm": 16.5, "the same from each cell alone, µΩ·cm": [17.8, 17.2, 14.7], "the same from η of 0.2 to 0.6 eV, µΩ·cm": 17.5, "the same for the perfect crystal, which should give zero, µΩ·cm": 0.1, "states at the Fermi level, per eV and atom": 0.35, "the perfect crystal's states there": 0.39}, "PBEsol": {"the residual resistivity, in µΩ·cm": 16.1, "the same from each cell alone, µΩ·cm": [17.1, 16.6, 14.5], "the same from η of 0.2 to 0.6 eV, µΩ·cm": 17.0, "the same for the perfect crystal, which should give zero, µΩ·cm": 0.2, "states at the Fermi level, per eV and atom": 0.37, "the perfect crystal's states there": 0.41}, "LDA": {"the residual resistivity, in µΩ·cm": 16.0, "the same from each cell alone, µΩ·cm": [17.1, 16.5, 14.4], "the same from η of 0.2 to 0.6 eV, µΩ·cm": 16.9, "the same for the perfect crystal, which should give zero, µΩ·cm": 0.2, "states at the Fermi level, per eV and atom": 0.37, "the perfect crystal's states there": 0.41}}, "the methods' range, as % of their mean": 3, "the resistivity over the number of defects for each 100 of all the sites, µΩ·cm": {"r²SCAN": 2.8, "PBEsol": 2.8, "LDA": 2.8}, "each element's rough share of the states at the Fermi level within the atoms' spheres, in r²SCAN, %": {"Al": 36, "Pt": 64}, "the relaxed cells, in PBEsol": {"density, g/cm³": 6.99, "the perfect crystal's density, g/cm³": 8.07, "swelling over the perfect crystal with as many sites, % by volume (unsure by 0.5 points or more)": 1.9, "the largest principal strain of any cell against the perfect crystal, at equal volumes, % (unsure by up to 2 points)": 0.4, "rms move of the atoms from their sites, Å": 0.07, "shortest and typical distance from an atom of the first element to the nearest of the second, Å": {"Pt–Pt": [4.14, 4.17], "Pt–Al": [2.48, 2.52], "Al–Al": [2.59, 2.68]}}, "the first cell": {"vectors, Å": [[5.949, -8.935, 8.918], [-11.848, -8.893, -2.964], [8.891, -8.905, -11.839]], "atoms, Å": [["Al", 1.45, -16.27, -10.42], ["Al", 4.46, -13.36, -7.4], ["Al", 4.41, -13.4, -10.3], ["Al", 7.47, -10.48, -7.35], ["Al", 7.55, -10.41, -10.36], ["Al", -1.41, -16.38, -10.33], ["Al", 5.93, -11.84, -11.84], ["Al", 1.51, -19.45, -7.4], ["Al", 4.48, -16.33, -4.41], ["Al", 4.53, -16.28, -7.31], ["Al", 7.42, -13.39, -4.44], ["Al", 2.97, -17.82, -8.86], ["Al", 7.42, -13.39, -7.37], ["Al", -1.51, -19.38, -7.44], ["Al", -1.46, -19.31, -10.36], ["Al", 1.52, -16.19, -7.4], ["Al", 4.47, -19.3, -4.4], ["Al", 7.42, -16.35, -1.45], ["Al", 7.42, -16.34, -4.41], ["Al", 10.4, -13.39, -1.46], ["Al", 10.39, -13.4, -4.42], ["Al", 1.57, -19.36, -4.33], ["Al", 7.4, -19.31, -1.45], ["Al", 4.33, -7.44, -7.42], ["Al", 10.33, -16.29, -1.52], ["Al", 1.53, -22.16, -1.46], ["Al", 1.45, -22.23, -4.49], ["Al", 4.46, -19.3, -1.45], ["Al", -1.41, -13.29, -10.32], ["Al", 1.47, -10.38, -7.4], ["Al", -2.93, -14.82, -11.87], ["Al", -1.44, -16.33, -7.48], ["Al", 1.52, -13.34, -4.44], ["Al", 1.51, -13.33, -7.39], ["Al", 4.39, -10.47, -4.49], ["Al", 4.41, -10.46, -7.34], ["Al", -4.38, -16.4, -7.39], ["Al", -4.35, -16.38, -10.34], ["Al", -1.41, -13.28, -7.45], ["Al", 5.94, -8.92, -8.9], ["Al", 1.58, -16.27, -4.34], ["Al", 4.42, -13.43, -1.51], ["Al", 0.06, -17.83, -5.92], ["Al", 4.47, -13.38, -4.42], ["Al", 7.54, -10.43, -1.46], ["Al", 7.46, -10.49, -4.47], ["Al", -1.44, -16.37, -4.32], ["Al", 1.51, -19.28, -1.43], ["Al", 4.45, -16.35, 1.51], ["Al", 4.46, -16.34, -1.44], ["Al", 7.48, -13.44, 1.58], ["Al", 7.49, -13.45, -1.51], ["Al", -1.44, -19.3, -1.44], ["Al", -1.48, -19.38, -4.36], ["Al", 1.5, -16.35, -1.44], ["Al", 7.4, -16.36, 1.52], ["Al", -7.47, -13.28, -7.35], ["Al", 10.33, -13.31, 1.46], ["Al", -4.44, -10.35, -7.42], ["Al", -4.42, -13.23, -7.4], ["Al", -1.43, -10.31, -4.52], ["Al", -5.91, -14.85, -8.88], ["Al", -1.48, -10.36, -7.41], ["Al", 1.44, -7.41, -4.44], ["Al", -1.33, -13.33, -4.41], ["Al", 1.53, -10.33, -1.52], ["Al", -2.94, -14.82, -5.88], ["Al", 1.49, -10.38, -4.43], ["Al", 4.37, -7.36, -1.39], ["Al", 4.32, -7.44, -4.41], ["Al", -4.57, -13.35, -4.41], ["Al", -1.46, -16.37, -1.43], ["Al", 1.54, -13.43, 1.57], ["Al", 1.55, -13.43, -1.51], ["Al", 4.42, -10.35, 1.56], ["Al", 4.35, -10.42, -1.42], ["Al", -4.43, -16.34, -1.44], ["Al", -4.44, -16.34, -4.3], ["Al", -1.49, -13.49, -1.45], ["Al", 5.91, -8.94, -2.92], ["Al", 1.5, -16.34, 1.52], ["Al", 4.45, -13.37, 4.47], ["Al", 4.41, -13.43, 1.56], ["Al", 7.43, -10.41, 4.49], ["Al", 7.49, -10.35, 1.58], ["Al", -1.46, -16.35, 1.52], ["Al", 5.96, -11.9, 0.03], ["Al", 1.46, -4.45, -4.43], ["Al", -7.41, -10.38, -4.45], ["Al", -1.45, -19.3, 1.52], ["Al", -4.44, -7.39, -4.45], ["Al", -4.49, -10.31, -4.51], ["Al", -1.44, -7.34, -1.53], ["Al", -1.49, -7.39, -4.44], ["Al", 1.48, -4.45, -1.48], ["Al", -4.49, -13.44, -1.39], ["Al", -1.46, -10.4, 1.62], ["Al", -1.41, -10.34, -1.52], ["Al", 1.49, -7.42, 1.49], ["Al", -2.95, -11.87, -2.94], ["Al", 1.48, -7.41, -1.47], ["Al", -7.42, -13.35, -1.47], ["Al", -7.42, -13.35, -4.42], ["Al", -4.57, -10.4, -1.49], ["Al", -1.52, -13.45, 1.58], ["Al", 1.49, -10.41, 4.46], ["Al", 1.54, -10.34, 1.56], ["Al", 4.45, -7.45, 4.46], ["Al", 0.01, -11.89, 0.02], ["Al", 4.46, -7.44, 1.52], ["Al", -4.44, -13.39, 1.51], ["Al", -1.45, -16.34, 4.47], ["Al", -4.5, -4.47, -1.53], ["Al", 1.5, -13.37, 4.47], ["Al", 4.52, -10.35, 7.36], ["Al", 4.45, -10.42, 4.47], ["Al", -4.41, -16.34, 4.46], ["Al", -4.42, -16.36, 1.51], ["Al", -1.46, -13.37, 4.49], ["Al", -10.36, -10.39, -4.44], ["Al", -7.4, -7.41, -1.49], ["Al", -7.41, -10.39, -1.49], ["Al", 4.44, -16.23, -10.36], ["Al", -4.49, -7.37, -1.55], ["Al", -1.44, -4.5, 1.54], ["Al", -1.43, -4.48, -1.53], ["Al", -10.34, -10.39, -1.48], ["Al", -4.45, -10.52, 1.52], ["Al", 7.42, -16.34, -7.38], ["Al", -1.4, -7.38, 1.55], ["Al", 10.37, -13.38, -7.38], ["Al", -2.97, -8.93, 0.02], ["Al", 1.5, -4.47, 1.49], ["Al", 1.42, -19.36, -10.42], ["Al", -4.43, -13.39, 4.46], ["Al", 7.42, -19.31, -4.41], ["Al", -1.45, -10.41, 4.5], ["Al", 10.39, -16.34, -4.43], ["Al", 1.5, -7.45, 4.46], ["Al", 1.5, -22.3, -7.39], ["Al", -7.39, -13.39, 1.5], ["Al", 4.53, -19.36, -7.31], ["Al", 7.44, -22.29, -4.4], ["Al", 4.31, -10.37, -10.39], ["Al", 10.34, -19.25, -4.47], ["Al", 13.36, -16.34, -1.57], ["Al", 13.35, -16.36, -4.43], ["Al", 4.54, -22.21, -4.49], ["Al", -1.39, -16.39, -13.39], ["Al", 1.5, -13.34, -10.37], ["Pt", 0.02, -17.82, -11.85], ["Pt", 2.97, -14.83, -11.85], ["Pt", 0.01, -20.81, -8.88], ["Pt", 5.94, -14.85, -8.87], ["Pt", 8.91, -11.9, -8.87], ["Pt", 2.99, -20.8, -5.9], ["Pt", 5.95, -17.82, -5.89], ["Pt", 8.91, -14.87, -5.91], ["Pt", 5.95, -20.79, -2.93], ["Pt", 8.89, -17.82, -2.94], ["Pt", 11.87, -14.87, -2.95], ["Pt", -2.94, -17.82, -8.86], ["Pt", 0.02, -14.82, -8.89], ["Pt", 2.97, -11.86, -8.88], ["Pt", 2.99, -14.84, -5.9], ["Pt", 5.94, -11.9, -5.91], ["Pt", 0.03, -20.8, -2.92], ["Pt", 3.0, -17.81, -2.93], ["Pt", 5.95, -14.86, -2.93], ["Pt", 8.91, -11.91, -2.95], ["Pt", 5.94, -17.82, 0.03], ["Pt", 8.91, -14.87, 0.04], ["Pt", -2.94, -11.84, -8.88], ["Pt", 0.02, -11.86, -5.92], ["Pt", 2.95, -8.91, -5.92], ["Pt", -2.93, -17.83, -2.93], ["Pt", 0.02, -14.86, -2.94], ["Pt", 2.98, -11.88, -2.94], ["Pt", 0.02, -17.82, 0.04], ["Pt", 2.98, -14.86, 0.03], ["Pt", 5.94, -14.85, 2.99], ["Pt", 8.91, -11.89, 3.01], ["Pt", -5.92, -11.86, -5.92], ["Pt", -2.96, -8.88, -5.93], ["Pt", -5.93, -14.85, -2.92], ["Pt", 0.0, -8.88, -2.96], ["Pt", 2.95, -5.93, -2.95], ["Pt", -2.96, -14.87, 0.04], ["Pt", 2.96, -8.9, 0.03], ["Pt", -2.94, -17.83, 3.0], ["Pt", 0.02, -14.86, 3.0], ["Pt", 2.97, -11.89, 2.99], ["Pt", 5.94, -8.93, 3.0], ["Pt", 5.95, -11.89, 5.95], ["Pt", -8.89, -11.87, -2.96], ["Pt", -5.93, -8.89, -2.97], ["Pt", -2.97, -5.91, -2.96], ["Pt", -5.93, -11.9, 0.02], ["Pt", 0.01, -5.93, 0.01], ["Pt", -5.91, -14.87, 2.98], ["Pt", -2.95, -11.9, 3.0], ["Pt", 0.01, -8.91, 3.0], ["Pt", 2.97, -5.95, 2.98], ["Pt", -2.93, -14.86, 5.94], ["Pt", 0.02, -11.89, 5.95], ["Pt", 2.98, -8.92, 5.93], ["Pt", -5.88, -17.83, 5.93]]}, "run_times": ["relaxations with the learned potential PET-MAD, and not DFT, 4 runs (207 atoms): 17 to 26 s each on 4 vCPUs (Intel Xeon).", "PBEsol relaxation, in VASP, 4 runs (207 atoms): 331 to 986 s each on 32 vCPUs (Intel Xeon).", "r²SCAN single point with optical matrix elements, in VASP, 6 runs (207 atoms): 1,769 to 2,166 s each on 32 vCPUs (AMD EPYC, Intel Xeon).", "PBEsol single point with optical matrix elements, in VASP, 6 runs (207 atoms): 862 to 1,719 s each on 32 vCPUs (AMD EPYC, Intel Xeon).", "LDA single point with optical matrix elements, in VASP, 6 runs (207 atoms): 778 to 1,551 s each on 32 vCPUs (AMD EPYC)."]}